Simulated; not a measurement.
{"formula": "BiSnF7", "space_group": "P2_1/c", "property": "effective masses", "method": {"name": "r²SCAN without spin–orbit coupling or phonons, as the bare bands' conductivity masses, averaged over each edge's carriers at 300 K", "program": "The DFT code and BoltzTraP2 26.3.1", "known_error": "Without spin–orbit coupling, masses in compounds of Tl, Pb, Bi, Po or At can be far off, and in our tests on two lead chalcogenides were about four times the measured ones or more."}, "notes": ["A carrier's mass is the harmonic mean over directions.", "The distance to the next band is the least at one k-point, among the states within 0.1 eV of the edge.", "Spin–orbit coupling on its heavy atoms can change the masses markedly.", "Coordinates of k are in the reciprocal axes of the conventional cell.", "The remaining notes are on the crystal's structure and ground state.", "Without spin–orbit coupling, the gap in r²SCAN of a compound of Pb, Bi or Po can be far wider than the real one, as it is in PbTe and Bi₂Te₃.", "With spin–orbit coupling a gap in r²SCAN is usually too narrow, so it needn't be nearer the real one than the gap without."], "caution": "Some of these results are doubtful; see the notes after them.", "values": {"electron_mass_mₑ": 1.0, "electron_masses_by_direction_mₑ": {"along b": 0.74, "at 20° from a": 0.91, "at 20° from the normal to the ab plane": 2.3}, "electron_density_of_states_mass_mₑ": 1.5, "effective_density_of_conduction_states_at_300_K_per_cm3": 4.4e+19, "conduction_bottom_at": "Γ", "distance_to_the_next_conduction_band_eV": 0.17, "hole_mass_mₑ": 0.99, "hole_masses_by_direction_mₑ": {"at 6° from the normal to the bc plane": 0.52, "along b": 1.4, "at 6° from c": 2.5}, "hole_density_of_states_mass_mₑ": 1.2, "effective_density_of_valence_states_at_300_K_per_cm3": 3.2e+19, "valence_top_at": "Γ", "distance_to_the_next_valence_band_eV": 0.19}, "structure": {"cell": {"a": 9.154, "b": 5.619, "c": 12.293, "beta": 118.03}, "sites": [["Bi", "4e", 0.1849, 0.24, 0.2628], ["Sn", "4e", 0.2719, 0.7429, 0.0413], ["F", "4e", 0.0273, 0.7424, 0.9449], ["F", "4e", 0.0329, 0.5982, 0.7303], ["F", "4e", 0.2517, 0.5571, 0.1703], ["F", "4e", 0.2696, 0.0305, 0.1321], ["F", "4e", 0.2725, 0.0578, 0.457], ["F", "4e", 0.2887, 0.5628, 0.4143], ["F", "4e", 0.4867, 0.2222, 0.3636]], "relaxed_in": "r²SCAN", "starting_structure": "a guess, made by putting other elements into another crystal's structure, and relaxing or resizing it with learned potentials"}, "ground_state": {"method": "r²SCAN", "program": "dft", "energy_above_hull_meV_per_atom": 0, "magnetic_order": "none"}, "notes_on_the_results": {"notes": ["With spin–orbit coupling the conduction bottom is at a point near k = (0, 0, 0.25), so the electrons' masses may differ from these.", "The remaining notes are on the crystal's structure and ground state.", "The ground state's band edges weren't searched for again with spin–orbit coupling, so its gap with that may be too wide."]}, "run_times": {"this_property": ["r²SCAN single point with band energies, 7 runs (36 atoms, 24 k-points): from 10 s (bands at 1 k-point) to 72 s (bands at 320 k-points) on 16 vCPUs (AMD EPYC), summing to 5.2 min.", "BoltzTraP2, band interpolation and Boltzmann transport (36 atoms, 4 bands, 602 irreducible k-points): 14 s on 4 vCPUs (AMD EPYC).", "Together these used 84 vCPU-minutes."]}}